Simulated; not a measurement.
{"formula": "C13H18Cl2FeN4O", "space_group": "P1", "property": "electric field gradients and quadrupole couplings", "method": {"name": "r²SCAN+rVV10", "program": "dft", "known_error": "In our tests on 74 crystals, none a known magnet or with a U, 83 quadrupole couplings lay typically 10% from the measured ones, but small ones can be far off, and in four salts with nearly degenerate d orbitals Fe's Mössbauer splittings were mostly 1.6 to 3 times too large."}, "notes": ["The gradients are for atoms at rest. Vzz is the tensor's principal value of largest size. A coupling is the size of eQVzz/h, for the isotope's tabulated quadrupole moment Q (Stone, IAEA, INDC(NDS)-0833, 2021). A site's number counts its element's sites in the structure's order.", "The gradients are those of the magnetic state, whose order, uneven filling of the orbitals or slight distortion can give a site a gradient or an asymmetry that the structure's symmetry forbids. Where it makes a site's atoms differ, the largest is given. An NQR line leaves out the hyperfine field of that order, which would split it.", "Our tests had no ²H, and no ¹⁴N in a molecule. Where water or a CH₃, NH₃ or NH₄ group turns, a measured coupling is an average, and can be far smaller.", "The remaining notes are on the crystal's structure and ground state.", "Without a U, the gap in r²SCAN+rVV10 of a compound with moments on an open d shell can be several times too narrow.", "r²SCAN+rVV10 can choose the wrong magnetic order, or give one to a crystal that really has none."], "caution": "The crystal's structure or ground state is in some doubt; see the notes after the results.", "structure": {"cell": {"a": 6.877, "b": 7.389, "c": 8.976, "alpha": 113.81, "beta": 92.17, "gamma": 108.24}, "sites": [["N", "1a", 0, 0, 0], ["N", "1a", 0.0146, 0.209, 0.33], ["N", "1a", 0.3272, 0.7999, 0.0446], ["N", "1a", 0.4802, 0.6246, 0.3233], ["H", "1a", 0.0116, 0.5009, 0.7292], ["H", "1a", 0.064, 0.4818, 0.2884], ["H", "1a", 0.0933, 0.1908, 0.5507], ["H", "1a", 0.1617, 0.8856, 0.8191], ["H", "1a", 0.1943, 0.7308, 0.5631], ["H", "1a", 0.3253, 0.5831, 0.609], ["H", "1a", 0.3403, 0.346, 0.9299], ["H", "1a", 0.3985, 0.4077, 0.7612], ["H", "1a", 0.4402, 0.7561, 0.3745], ["H", "1a", 0.6175, 0.639, 0.2811], ["H", "1a", 0.596, 0.5128, 0.9404], ["H", "1a", 0.5948, 0.1504, 0.967], ["H", "1a", 0.6443, 0.0255, 0.6718], ["H", "1a", 0.7113, -0.0059, 0.2246], ["H", "1a", 0.7382, 0.2508, 0.2533], ["H", "1a", 0.821, 0.11, 0.4811], ["H", "1a", 0.8518, 0.4784, 0.559], ["H", "1a", 0.937, 0.8892, 0.5957], ["Fe", "1a", 0.177, 0.9855, 0.2019], ["C", "1a", 0.0314, 0.9391, 0.8439], ["C", "1a", 0.1476, 0.4265, 0.3573], ["C", "1a", 0.1807, 0.5716, 0.544], ["C", "1a", 0.3494, 0.4341, 0.2943], ["C", "1a", 0.3719, 0.653, 0.9761], ["C", "1a", 0.43, 0.4702, 0.8963], ["C", "1a", 0.7158, 0.087, 0.9264], ["C", "1a", 0.7451, 0.0181, 0.7636], ["C", "1a", 0.8157, 0.1348, 0.217], ["C", "1a", 0.8455, 0.074, 0.0415], ["C", "1a", 0.9067, 0.9426, 0.7211], ["C", "1a", 0.9735, 0.2256, 0.496], ["C", "1a", 0.9915, 0.454, 0.596], ["O", "1a", 0.3894, 0.2704, 0.2174], ["Cl", "1a", 0.3913, 0.0595, 0.4642], ["Cl", "1a", 0.9083, 0.6804, 0.1859]], "relaxed_in": "r²SCAN+rVV10", "starting_structure": "a measured one from the Crystallography Open Database"}, "values": {"sites": {"N1": {"Vzz_1e21_V_per_m2": -7.61, "asymmetry": 0.19, "isotope": "14N", "quadrupole_coupling_size_MHz": 3.76, "highest_NQR_line_MHz": 3.0}, "N2": {"Vzz_1e21_V_per_m2": -9.31, "asymmetry": 0.11, "isotope": "14N", "quadrupole_coupling_size_MHz": 4.6, "highest_NQR_line_MHz": 3.58}, "N3": {"Vzz_1e21_V_per_m2": -5.76, "asymmetry": 0.04, "isotope": "14N", "quadrupole_coupling_size_MHz": 2.85, "highest_NQR_line_MHz": 2.17}, "N4": {"Vzz_1e21_V_per_m2": -5.84, "asymmetry": 0.35, "isotope": "14N", "quadrupole_coupling_size_MHz": 2.89, "highest_NQR_line_MHz": 2.41}, "H1": {"Vzz_1e21_V_per_m2": 2.77, "asymmetry": 0.0, "isotope": "2H", "quadrupole_coupling_size_MHz": 0.191, "highest_NQR_line_MHz": 0.144}, "H2": {"Vzz_1e21_V_per_m2": 2.43, "asymmetry": 0.07, "isotope": "2H", "quadrupole_coupling_size_MHz": 0.168, "highest_NQR_line_MHz": 0.129}, "H3": {"Vzz_1e21_V_per_m2": 2.64, "asymmetry": 0.03, "isotope": "2H", "quadrupole_coupling_size_MHz": 0.183, "highest_NQR_line_MHz": 0.138}, "H4": {"Vzz_1e21_V_per_m2": 2.83, "asymmetry": 0.07, "isotope": "2H", "quadrupole_coupling_size_MHz": 0.195, "highest_NQR_line_MHz": 0.15}, "H5": {"Vzz_1e21_V_per_m2": 2.72, "asymmetry": 0.02, "isotope": "2H", "quadrupole_coupling_size_MHz": 0.188, "highest_NQR_line_MHz": 0.142}, "H6": {"Vzz_1e21_V_per_m2": 2.72, "asymmetry": 0.03, "isotope": "2H", "quadrupole_coupling_size_MHz": 0.188, "highest_NQR_line_MHz": 0.143}, "H7": {"Vzz_1e21_V_per_m2": 2.74, "asymmetry": 0.05, "isotope": "2H", "quadrupole_coupling_size_MHz": 0.189, "highest_NQR_line_MHz": 0.144}, "H8": {"Vzz_1e21_V_per_m2": 2.69, "asymmetry": 0.04, "isotope": "2H", "quadrupole_coupling_size_MHz": 0.186, "highest_NQR_line_MHz": 0.141}, "H9": {"Vzz_1e21_V_per_m2": 3.03, "asymmetry": 0.18, "isotope": "2H", "quadrupole_coupling_size_MHz": 0.209, "highest_NQR_line_MHz": 0.167}, "H10": {"Vzz_1e21_V_per_m2": 3.15, "asymmetry": 0.16, "isotope": "2H", "quadrupole_coupling_size_MHz": 0.218, "highest_NQR_line_MHz": 0.172}, "H11": {"Vzz_1e21_V_per_m2": 2.59, "asymmetry": 0.04, "isotope": "2H", "quadrupole_coupling_size_MHz": 0.179, "highest_NQR_line_MHz": 0.136}, "H12": {"Vzz_1e21_V_per_m2": 2.84, "asymmetry": 0.06, "isotope": "2H", "quadrupole_coupling_size_MHz": 0.196, "highest_NQR_line_MHz": 0.15}, "H13": {"Vzz_1e21_V_per_m2": 2.7, "asymmetry": 0.05, "isotope": "2H", "quadrupole_coupling_size_MHz": 0.187, "highest_NQR_line_MHz": 0.142}, "H14": {"Vzz_1e21_V_per_m2": 2.69, "asymmetry": 0.08, "isotope": "2H", "quadrupole_coupling_size_MHz": 0.186, "highest_NQR_line_MHz": 0.143}, "H15": {"Vzz_1e21_V_per_m2": 2.59, "asymmetry": 0.08, "isotope": "2H", "quadrupole_coupling_size_MHz": 0.179, "highest_NQR_line_MHz": 0.138}, "H16": {"Vzz_1e21_V_per_m2": 2.74, "asymmetry": 0.08, "isotope": "2H", "quadrupole_coupling_size_MHz": 0.189, "highest_NQR_line_MHz": 0.146}, "H17": {"Vzz_1e21_V_per_m2": 2.72, "asymmetry": 0.0, "isotope": "2H", "quadrupole_coupling_size_MHz": 0.188, "highest_NQR_line_MHz": 0.141}, "H18": {"Vzz_1e21_V_per_m2": 2.82, "asymmetry": 0.06, "isotope": "2H", "quadrupole_coupling_size_MHz": 0.195, "highest_NQR_line_MHz": 0.149}, "Fe": {"Vzz_1e21_V_per_m2": 17.5, "asymmetry": 0.09}, "C1": {"Vzz_1e21_V_per_m2": 2.92, "asymmetry": 0.77}, "C2": {"Vzz_1e21_V_per_m2": 2.42, "asymmetry": 0.61}, "C3": {"Vzz_1e21_V_per_m2": 1.15, "asymmetry": 0.6}, "C4": {"Vzz_1e21_V_per_m2": 3.99, "asymmetry": 0.43}, "C5": {"Vzz_1e21_V_per_m2": -3.87, "asymmetry": 0.26}, "C6": {"Vzz_1e21_V_per_m2": 2.22, "asymmetry": 0.21}, "C7": {"Vzz_1e21_V_per_m2": 2.92, "asymmetry": 0.12}, "C8": {"Vzz_1e21_V_per_m2": 4.01, "asymmetry": 0.04}, "C9": {"Vzz_1e21_V_per_m2": 2.59, "asymmetry": 0.43}, "C10": {"Vzz_1e21_V_per_m2": 2.96, "asymmetry": 0.69}, "C11": {"Vzz_1e21_V_per_m2": 2.95, "asymmetry": 0.03}, "C12": {"Vzz_1e21_V_per_m2": 3.14, "asymmetry": 0.31}, "C13": {"Vzz_1e21_V_per_m2": 0.71, "asymmetry": 0.64}, "O": {"Vzz_1e21_V_per_m2": -11.7, "asymmetry": 0.75, "isotope": "17O", "quadrupole_coupling_size_MHz": 7.25, "highest_NQR_line_MHz": 2.0}, "Cl1": {"Vzz_1e21_V_per_m2": 5.45, "asymmetry": 0.58, "Vzz_axis": "at 83° to the line to its nearest atom, an H", "isotope": "35Cl", "quadrupole_coupling_size_MHz": 10.8, "highest_NQR_line_MHz": 5.67}, "Cl2": {"Vzz_1e21_V_per_m2": 6.22, "asymmetry": 0.15, "Vzz_axis": "towards a neighbouring Fe", "isotope": "35Cl", "quadrupole_coupling_size_MHz": 12.3, "highest_NQR_line_MHz": 6.16}}}, "ground_state": {"method": "r²SCAN+rVV10", "program": "dft", "energy_above_hull_meV_per_atom": 175, "magnetic_order": "ferromagnetic", "kind_of_order_is_decided_in_this_method": false}, "notes_on_the_results": {"notes": ["By Löwdin's projections, Cl1's p orbital along the axis of Vzz holds 1.85 electrons, and the two across it 1.92 each on average; Cl2's p orbital along the axis of Vzz holds 1.82 electrons, and the two across it 1.93 each on average. These counts move charge from anions to cations, so they compare only between sites with like neighbours, and to about 0.03 electron. In our tests an imbalance of under 0.2 electron followed the gradient poorly.", "The remaining notes are on the crystal's structure and ground state.", "The magnetic order is undecided, since the lowest states are too close to rank with confidence."]}, "run_times": {"this_property": ["r²SCAN+rVV10 single point with electric field gradients (39 atoms, 120 k-points, spin-polarised): 2.9 min on 16 vCPUs (AMD EPYC).", "r²SCAN+rVV10 single point (39 atoms, 120 k-points, spin-polarised): 3.1 min on 16 vCPUs (AMD EPYC).", "Together these used 95 vCPU-minutes."]}}